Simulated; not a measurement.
{"fragment": "Ni(cyclo[CCHCHCHCH])(CH2CHCH2)", "formula": "NiC8H9", "face": "Ni₂Al₃(10-11)", "about": "Part of a network of reactions for the thermal atomic layer deposition of Ni2Al3 on itself. The slab was cut from the crystal at rev-vdW-DF2's lattice (a = 4.023, c = 4.895 Å), and is 8.5 Å thick, with its lowest 56% of atoms held and Al outermost. In rev-vdW-DF2 it had the lowest surface energy of 27 endings of 9 low-index faces that aren't polar, each in its smallest cell, at chemical potentials midway between those of the film's equilibria with its two neighbouring solids. In rev-vdW-DF2's tests of this slab with Cl, CO and an adatom, a finer k-mesh than the energies' moved an energy of adsorption by up to 0.01 eV (0.9%), a wider cell (where the site was the same) by 0.01 eV (0.9%), and more held layers by 0.04 eV (2.9%), where the percentages are of those energies' mean size.", "method": "Plane-wave PAW DFT. rev-vdW-DF2 made the structures and vibrations, from starts that learned potentials proposed, and r²SCAN+rVV10, optB88-vdW and RPBE are single points on those structures. optB88-vdW is close kin to rev-vdW-DF2, so their agreement shows little, and RPBE has no dispersion, so it binds large fragments too weakly. A star marks what is adsorbed. Each fragment is alone in its cell on a clean face, where a film that grows is crowded and rough. Energies are electronic, with no zero-point energy unless they say so. The slab is Al60Ni30, with its lowest 50 atoms held, in a cell of 1.21 nm² by 27.5 Å, with a dipole correction. Its k-mesh is 2×2 shifted for structures and 3×3 for energies, which are extrapolated from a Gaussian smearing of 0.2 eV. Each energy had a search for lower electronic states. rev-vdW-DF2's also tested for a magnet, and the other methods have spin only where it found one. Free molecules and solids were relaxed in rev-vdW-DF2 too, in cells and meshes of their own, and each method has one cutoff for them and the slab. Atoms count as bonded within 1.22 times the sum of their covalent radii plus 0.1 Å, and hollows of different stacking aren't told apart. Wavenumbers are with the slab held still, so by the reduced mass the stretch of a bond to one of its atoms is too low, by up to about half where that atom is much the lighter.", "search": "The learned potential PET-MAD relaxed 112 starts, which were made by docking it at random sites. It then tried 96 changes to the lowest. Another learned potential relaxed 144 more starts. DFT relaxed 5 of the proposed structures.", "known_errors": ["Against 9 binding energies of H, O and small molecules on Ru, Rh and Ir, derived from measurements, the mean absolute error was 0.33 eV (29% of the mean size) in rev-vdW-DF2, 0.49 (43%) in r²SCAN+rVV10, 0.33 (29%) in optB88-vdW and 0.29 (25%) in RPBE. In rev-vdW-DF2, all of them were too strong. RPBE's error is mostly that of NH₃ and two alkanes, which it binds too weakly or not at all. In rev-vdW-DF2, 7 differences between them of over 0.2 eV (0.61 on average) were 25% off, and 100% had the right sign. So rev-vdW-DF2 missed our pass mark (0.2 eV and 25%, with differences under 50% off and 85% right in sign). Trends between faces are barely tested. No measured case had a halogen, a precursor or a large ligand, or was on Mo or a compound.", "In all 26 whole reactions that were checked against tabulated enthalpies (of metal halides, carbonyls and RuO₄), all four methods put the way from the gaseous precursor to the film too far uphill, by a mean 1.6 to 1.9 eV a molecule (47% to 57% of the mean size). Their spread doesn't show this error, and how it's shared among the steps is unknown.", "A random 75 early fragments were searched again, about three times as hard and from another seed. In rev-vdW-DF2 that found a state over 0.1 eV lower (3% of a mean formation energy) in 6 of them, by at most 0.8 eV. The larger ones among them had had about 50 to 65 starts on PET-MAD, where later ones have 112."], "first_starts_that_became_something_else_on_PET-MAD": {"Ni(CH2CHCH2)* + cyclo[CCHCHCHCH]*": 12, "Ni(cyclo[C(CH2CHCH2)CHCHCHCH])*": 5, "Ni(cyclo[CCHCHCHCH])* + CH2CHCH2*": 2, "Ni(CH2CHCH2)* + cyclo[CCCHCHCH]* + H*": 1, "others": 1}, "formation_energy_eV": {"reaction": "Ni(solid) + 8 CH4(g) → Ni(cyclo[CCHCHCHCH])(CH2CHCH2)* + 11.5 H2(g)", "rev-vdW-DF2": 6.51, "r²SCAN+rVV10": 7.5, "optB88-vdW": 6.39, "RPBE": 8.68, "range": "2.29 eV, 31% of their mean size (1.11 eV without RPBE)", "signs": "agree"}, "in_rev-vdW-DF2": {"bonded": "Ni to 4 Al; C to 1 Al (×3)", "bonds_to_the_slab_Å": {"Ni1–Al(s)": [2.31, 2.42, 2.42, 2.45], "C10–Al(s)": [2.07], "C11–Al(s)": [2.43], "C17–Al(s)": [2.43]}, "own_bonds_Å": {"Ni1–C2": 2.12, "Ni1–C5": 2.02, "C2–C5": 1.42, "Ni1–C7": 2.12, "C5–C7": 1.42, "Ni1–C10": 2.15, "C10–C11": 1.44, "C11–C13": 1.43, "C13–C15": 1.4, "C10–C17": 1.44, "C15–C17": 1.43}, "bader_charge_e": -2.87, "bader_charges_e": {"Ni1": -1.31, "C2": -0.16, "C5": -0.09, "C7": -0.15, "C10": -0.56, "C11": -0.32, "C13": -0.09, "C15": -0.09, "C17": -0.32}, "work_function_eV": {"clean": 3.87, "with_it": 3.92}, "largest_move_of_a_slab_atom_Å": 0.35, "poses_and_their_eV_above_it_on_the_structures_mesh": [["Ni to 4 Al; C to 1 Al (×3)", 0.0], ["Ni to 4 Al; C to 1 Al (×4)", 0.13], ["Ni to 4 Al; C to 1 Al (×5)", 0.24], ["Ni to 3 Al; C to 1 Al (×4)", 0.29]], "structure_Å": "Ni1 0.00 0.00 1.50; C2 -0.81 1.16 3.08; H3 -1.37 0.42 3.64; H4 -1.30 2.13 2.95; C5 0.61 1.12 3.07; H6 1.16 2.05 2.84; C7 1.33 -0.10 3.15; H8 2.42 -0.07 3.07; H9 0.92 -0.94 3.71; C10 -1.07 -1.81 1.94; C11 -0.52 -3.10 2.25; H12 0.56 -3.29 2.34; C13 -1.53 -3.94 2.81; H14 -1.39 -4.96 3.19; C15 -2.73 -3.23 2.81; H16 -3.69 -3.59 3.19; C17 -2.47 -1.94 2.26; H18 -3.15 -1.08 2.34; Al(s) -1.61 1.13 0.10; Al(s) 1.77 -0.89 0.11; Al(s) 1.00 1.66 0.00; Al(s) -0.86 -1.44 -0.09; Al(s) -0.32 -4.28 0.14; Al(s) -3.60 -2.31 0.14"}, "notes_on_the_results": {"doubts": ["It has a ring that lies on the slab, and holds its Ni by only one carbon, so it's well on the way to splitting."]}, "run_times": ["a search for a fragment's poses with the learned potential PET-MAD (108 atoms): 1,486 s on 16 vCPUs (AMD EPYC).", "relaxations with a learned potential, and not DFT (108 atoms): 39 s on one shared H100.", "rev-vdW-DF2 relaxation of a slab, 6 runs (90 to 108 atoms): 31 to 509 s each on 16 vCPUs (AMD EPYC, Intel Xeon).", "rev-vdW-DF2 single point on a slab, with a search for lower electronic states, 3 runs (90 to 108 atoms): 22 to 1,180 s each on 16 vCPUs (AMD EPYC, Intel Xeon).", "r²SCAN+rVV10 single point on a slab, with a search for lower electronic states, 2 runs (90 to 108 atoms): 164 to 209 s each on 16 vCPUs (AMD EPYC, Intel Xeon).", "optB88-vdW single point on a slab, with a search for lower electronic states, 2 runs (90 to 108 atoms): 123 to 136 s each on 16 vCPUs (Intel Xeon).", "RPBE single point on a slab, with a search for lower electronic states, 2 runs (90 to 108 atoms): 62 to 205 s each on 16 vCPUs (Intel Xeon).", "rev-vdW-DF2 force constants of an adsorbate by finite differences in the DFT code, 3 runs (108 atoms): 529 to 1,279 s each on 16 vCPUs (AMD EPYC, Intel Xeon)."]}